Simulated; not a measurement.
{"material": "amorphous SiO₂/largely crystalline HfO₂ with an oxide layer of 75% V and 25% Nb", "family": "dipole layers between amorphous silica and largely crystalline hafnia", "design": {"dopant": "V", "codopant": "Nb", "share": 25}, "added_cations_1e14_per_cm2": {"Nb": 1.81, "V": 5.44}, "method": "Learned potentials made this structure. NEP89 quenched the two films, and PET-MAD relaxed them, and then, with every mass set to 25 u, melted the middle of the stack at 5000 K, held it at 3200 K for 4.5 ps, cooled it to 1400 K in 9 ps and then to 100 K, and relaxed it. r²SCAN at 500 eV (PAW, Γ point, dipole correction) then relaxed it for up to 12 steps, towards 0.12 eV/Å. Atoms tagged 0 stayed where the potentials put them, and those tagged 2 moved as one body. The undoped stacks' and crystalline oxides' values were calculated beforehand in the DFT code, with the same PAW files. A threshold shift is the vacuum step of a blank, which is the same stack with a layer of HfO₂, less this stack's.", "check_against_measurements": "This method missed its check: for six elements, differences between mean shifts were 0.32 V off, where 0.25 was allowed and predicting no change gives 0.44. That supports a large change's direction, and not its size. The other quantities are unchecked. No measured shift was compared for Nb. No measured shift was compared for V.", "limits": "There is no silicon channel, gate metal or fixed charge, and the layer was put at the interface by hand. The potentials have no explicit long-range electrostatics. PET-MAD's energies favour large dipoles more than r²SCAN's do, so it probably exaggerates differences between layers. The slab's free faces can set its gap. The melt's height is fixed by an assumed volume for each oxide, which the added thickness mostly repeats.", "note": "This is one small glass. Its step scatters from glass to glass by 0.6 to 1.2 V, depending on the layer, so only the mean of many is a prediction. A state's shares are as the DFT code divides it among the atoms, and another division would give other shares.", "zero_of_the_shifts": "The blank only adds HfO₂ to HfO₂, which should shift nothing, yet its vacuum step lies 0.26 ± 0.05 V from that of the stack with no layer, for an unknown cause. So the zero of these shifts is unsure by about that much, and those from the blank were mostly more negative than the measured ones.", "threshold_shift_of_all_cells_V": {"mean": -0.271, "standard_error": 0.072, "cells": 125, "mean_from_the_stack_with_no_layer": -0.012}, "r2SCAN": {"vacuum_step_hafnia_less_silica_eV": -2.199, "slab_gap_eV": 1.97, "highest_filled_state_shares": {"O": 0.95, "Si": 0.03, "Hf": 0.01, "V": 0.0, "Nb": 0.0}, "lowest_empty_state_shares": {"O": 0.24, "Si": 0.0, "Hf": 0.01, "V": 0.71, "Nb": 0.03}, "threshold_shift_V": 0.904, "largest_force_left_eV_per_angstrom": 0.081, "dopants": {"Nb": {"effective_coordination_number": 4.78, "oxygen_bond_angstrom": 1.944, "share_of_its_oxygens_on_Si": 0.0, "share_of_its_oxygens_on_Hf": 0.8}, "V": {"effective_coordination_number": 3.83, "oxygen_bond_angstrom": 1.722, "share_of_its_oxygens_on_Si": 0.18, "share_of_its_oxygens_on_Hf": 0.5}}, "Si_O_Si_bridges": 45, "oxygens_on_one_Si": 6, "O_O_bonds": 0}, "structure_from_the_learned_potentials": {"cell_angstrom": [10.5, 10.5, 30.0], "elements": "O O Si O O O O Si O O O Si O O O Si O Si Si O O O O O O O Si O Si Si O O O Si O O Si O Si O Si O O O O Si O O Si O Si O O O O Si O O Si O O Si Si O O Si Si O Si Si O O O O Hf O O O O O O O O O Hf Hf O Hf Hf O O Hf O Hf O O O Hf O Hf Hf O O O O O O Hf Hf O O O Hf Hf O O Hf O Hf O O Hf O O O Hf O O O O Hf Hf O Hf O O O Hf O O O O Hf Hf O O V V V O O Nb O O V O O O V O O O O Nb O O O O O V O O", "tags": "1000100110000110010010110010011010101111100110011111001110000100111100112212111222122212111221121121212122212211121212112222122111122211211121211111111111111111111111111111", "positions_angstrom": [[6.295, 8.495, 9.924], [10.329, 9.98, 5.509], [3.38, 1.358, 6.212], [6.757, 5.049, 8.406], [0.665, 9.314, 10.024], [6.169, 8.656, 5.709], [4.841, 9.188, 7.891], [3.275, 9.025, 11.774], [6.221, 0.123, 12.242], [3.032, 5.545, 5.284], [8.821, 7.913, 5.585], [7.364, 7.682, 6.252], [7.902, 3.769, 6.437], [8.616, 7.238, 10.198], [2.907, 2.17, 10.193], [0.332, 0.782, 6.327], [10.494, 8.426, 7.617], [4.166, 2.116, 9.186], [10.331, 9.633, 8.706], [9.469, 2.91, 8.433], [8.777, 4.309, 10.648], [4.723, 3.605, 9.033], [4.635, 6.586, 8.584], [5.394, 1.226, 9.834], [10.488, 4.592, 6.729], [1.016, 7.548, 5.318], [10.03, 3.604, 9.838], [3.54, 8.05, 5.946], [9.413, 3.357, 6.872], [6.074, 5.869, 12.151], [8.782, 3.667, 13.307], [0.295, 0.471, 7.931], [0.056, 2.626, 11.056], [10.304, 8.426, 5.987], [4.266, 8.736, 13.042], [1.853, 0.997, 5.892], [0.417, 9.319, 11.632], [7.297, 6.951, 12.409], [3.236, 1.749, 11.719], [7.388, 2.24, 11.366], [0.518, 1.879, 12.47], [9.912, 2.078, 6.005], [6.963, 6.157, 5.949], [5.642, 5.75, 10.614], [0.728, 4.591, 9.215], [3.625, 4.202, 6.05], [1.872, 6.428, 7.449], [2.205, 5.814, 13.278], [7.797, 8.342, 9.323], [3.766, 8.425, 10.343], [5.334, 5.168, 9.17], [0.388, 0.32, 12.123], [3.558, 1.579, 7.819], [3.666, 2.724, 5.36], [4.733, 2.29, 12.069], [4.87, 8.141, 9.176], [3.26, 0.137, 11.718], [4.324, 0.111, 5.745], [2.386, 6.914, 5.966], [5.187, 4.408, 6.417], [7.48, 7.823, 7.852], [8.803, 7.216, 11.815], [4.714, 9.126, 6.29], [2.556, 3.998, 7.273], [0.397, 4.865, 14.845], [7.976, 3.656, 11.943], [5.977, 1.473, 11.358], [2.084, 2.316, 12.661], [6.7, 4.818, 6.794], [1.29, 4.928, 7.685], [6.647, 4.418, 12.444], [8.744, 9.664, 9.173], [6.398, 5.726, 24.652], [1.148, 8.48, 22.891], [9.472, 3.248, 15.136], [1.14, 5.752, 22.7], [4.65, 6.03, 12.892], [6.213, 4.476, 17.291], [4.406, 7.863, 17.745], [4.652, 8.482, 22.88], [4.65, 0.507, 22.695], [6.398, 0.476, 24.647], [0.572, 7.607, 14.659], [2.895, 5.727, 24.646], [9.9, 9.6, 23.189], [8.146, 1.763, 24.284], [9.844, 6.938, 20.815], [8.147, 7.012, 24.282], [1.014, 0.652, 20.593], [9.868, 9.646, 21.047], [5.35, 1.906, 16.893], [4.648, 1.765, 24.278], [4.646, 3.23, 22.889], [6.016, 8.444, 19.013], [6.44, 4.636, 21.117], [9.898, 8.165, 24.716], [1.533, 7.372, 19.601], [8.267, 5.543, 20.52], [6.396, 8.167, 24.703], [10.018, 8.34, 19.368], [4.648, 7.017, 24.273], [2.56, 1.875, 20.191], [6.396, 2.917, 24.713], [2.964, 4.776, 21.029], [1.144, 3.228, 22.888], [9.895, 5.723, 24.652], [8.154, 8.477, 22.891], [4.51, 0.756, 20.531], [9.893, 4.347, 23.182], [9.894, 2.915, 24.709], [6.708, 7.019, 20.283], [1.04, 9.869, 19.097], [4.944, 5.985, 20.703], [2.894, 4.348, 23.182], [6.34, 10.18, 21.009], [2.901, 8.166, 24.703], [2.894, 8.777, 18.977], [9.901, 0.474, 24.66], [1.5, 4.516, 16.824], [4.361, 5.313, 18.929], [2.895, 2.916, 24.709], [2.901, 9.599, 23.178], [8.153, 0.501, 22.704], [4.649, 5.752, 22.696], [9.926, 4.449, 21.066], [1.146, 1.763, 24.28], [2.902, 0.475, 24.645], [8.02, 2.444, 16.443], [1.437, 4.485, 18.902], [2.746, 1.243, 16.25], [3.311, 3.533, 19.25], [6.398, 4.348, 23.183], [8.144, 3.224, 22.889], [1.145, 7.014, 24.28], [6.638, 6.973, 17.502], [7.981, 4.226, 18.841], [8.145, 5.751, 22.7], [1.02, 5.644, 20.555], [3.29, 3.596, 17.224], [2.864, 9.934, 20.989], [1.143, 0.505, 22.7], [9.701, 1.54, 20.46], [6.404, 9.6, 23.178], [4.793, 6.011, 17.062], [4.351, 7.823, 20.194], [0.294, 3.066, 16.624], [7.852, 5.574, 17.572], [3.951, 5.245, 14.362], [3.996, 2.046, 15.745], [8.874, 6.524, 18.648], [8.613, 5.162, 16.188], [8.214, 0.343, 20.467], [3.061, 5.862, 15.828], [10.438, 1.985, 13.959], [5.347, 10.021, 13.67], [8.094, 9.307, 19.243], [4.582, 0.902, 14.488], [5.4, 5.526, 15.147], [0.659, 6.136, 13.721], [5.006, 2.478, 19.626], [9.524, 8.648, 12.134], [7.425, 1.43, 19.158], [1.76, 8.536, 12.141], [6.837, 2.696, 17.792], [9.932, 6.185, 12.429], [2.111, 8.664, 17.008], [4.631, 10.084, 18.944], [9.96, 8.621, 17.251], [3.72, 3.554, 14.573], [0.732, 7.894, 16.442], [6.33, 9.36, 14.705], [0.707, 6.365, 17.134]]}, "structure_after_r2SCAN": {"cell_angstrom": [10.5, 10.5, 30.0], "elements": "O O Si O O O O Si O O O Si O O O Si O Si Si O O O O O O O Si O Si Si O O O Si O O Si O Si O Si O O O O Si O O Si O Si O O O O Si O O Si O O Si Si O O Si Si O Si Si O O O O Hf O O O O O O O O O Hf Hf O Hf Hf O O Hf O Hf O O O Hf O Hf Hf O O O O O O Hf Hf O O O Hf Hf O O Hf O Hf O O Hf O O O Hf O O O O Hf Hf O Hf O O O Hf O O O O Hf Hf O O V V V O O Nb O O V O O O V O O O O Nb O O O O O V O O", "tags": "1000100110000110010010110010011010101111100110011111001110000100111100112212111222122212111221121121212122212211121212112222122111122211211121211111111111111111111111111111", "positions_angstrom": [[6.324, 8.447, 9.926], [10.329, 9.98, 5.509], [3.38, 1.358, 6.212], [6.757, 5.049, 8.406], [0.707, 9.267, 9.987], [6.169, 8.656, 5.709], [4.841, 9.188, 7.891], [3.335, 8.944, 11.759], [6.305, -0.054, 12.069], [3.032, 5.545, 5.284], [8.821, 7.913, 5.585], [7.364, 7.682, 6.252], [7.902, 3.769, 6.437], [8.678, 7.183, 10.146], [2.995, 2.09, 10.208], [0.332, 0.782, 6.327], [10.494, 8.426, 7.617], [4.222, 2.096, 9.167], [10.331, 9.633, 8.706], [9.469, 2.91, 8.433], [8.813, 4.248, 10.658], [4.723, 3.605, 9.033], [4.649, 6.575, 8.547], [5.498, 1.229, 9.759], [10.488, 4.592, 6.729], [1.016, 7.548, 5.318], [10.067, 3.576, 9.826], [3.54, 8.05, 5.946], [9.413, 3.357, 6.872], [6.173, 5.786, 12.089], [8.776, 3.677, 13.328], [0.295, 0.471, 7.931], [0.126, 2.584, 11.021], [10.304, 8.426, 5.987], [4.347, 8.625, 13.003], [1.853, 0.997, 5.892], [0.488, 9.243, 11.594], [7.447, 6.784, 12.374], [3.329, 1.656, 11.722], [7.504, 2.109, 11.41], [0.603, 1.806, 12.402], [9.912, 2.078, 6.005], [6.963, 6.157, 5.949], [5.636, 5.755, 10.591], [0.746, 4.581, 9.218], [3.625, 4.202, 6.05], [1.872, 6.428, 7.449], [2.359, 5.676, 13.209], [7.827, 8.308, 9.324], [3.796, 8.381, 10.315], [5.328, 5.164, 9.148], [0.468, 0.246, 12.073], [3.558, 1.579, 7.819], [3.666, 2.724, 5.36], [4.844, 2.146, 12.059], [4.904, 8.118, 9.152], [3.336, 0.051, 11.743], [4.324, 0.111, 5.745], [2.386, 6.914, 5.966], [5.187, 4.408, 6.417], [7.48, 7.823, 7.852], [8.931, 7.107, 11.752], [4.714, 9.126, 6.29], [2.556, 3.998, 7.273], [0.544, 4.728, 14.754], [8.02, 3.57, 11.937], [6.078, 1.37, 11.293], [2.166, 2.232, 12.65], [6.7, 4.818, 6.794], [1.29, 4.928, 7.685], [6.629, 4.286, 12.326], [8.756, 9.65, 9.202], [6.604, 5.548, 24.586], [1.354, 8.302, 22.825], [9.58, 3.166, 15.087], [1.346, 5.575, 22.634], [4.785, 5.998, 12.897], [6.394, 4.323, 17.231], [4.614, 7.71, 17.696], [4.858, 8.304, 22.814], [4.857, 0.329, 22.629], [6.604, 0.298, 24.581], [0.733, 7.46, 14.603], [3.102, 5.55, 24.58], [10.107, 9.422, 23.123], [8.352, 1.585, 24.218], [10.06, 6.753, 20.744], [8.353, 6.834, 24.216], [1.229, 0.473, 20.525], [10.085, 9.463, 20.978], [5.51, 1.743, 16.863], [4.854, 1.587, 24.212], [4.853, 3.053, 22.823], [6.216, 8.288, 18.978], [6.644, 4.461, 21.053], [10.104, 7.987, 24.65], [1.754, 7.189, 19.544], [8.469, 5.358, 20.446], [6.602, 7.99, 24.637], [10.236, 8.156, 19.298], [4.854, 6.839, 24.207], [2.77, 1.699, 20.125], [6.602, 2.739, 24.647], [3.172, 4.588, 20.967], [1.35, 3.05, 22.822], [10.101, 5.545, 24.586], [8.36, 8.299, 22.825], [4.706, 0.588, 20.465], [10.099, 4.169, 23.116], [10.101, 2.737, 24.643], [6.917, 6.84, 20.222], [1.251, 9.696, 19.03], [5.15, 5.812, 20.642], [3.1, 4.17, 23.116], [6.545, 9.984, 20.934], [3.107, 7.989, 24.637], [3.096, 8.599, 18.91], [10.107, 0.297, 24.595], [1.666, 4.343, 16.752], [4.55, 5.146, 18.871], [3.101, 2.738, 24.643], [3.107, 9.422, 23.112], [8.36, 0.323, 22.638], [4.855, 5.574, 22.63], [10.131, 4.271, 20.998], [1.352, 1.586, 24.215], [3.108, 0.298, 24.579], [8.162, 2.289, 16.39], [1.638, 4.326, 18.831], [2.908, 1.122, 16.013], [3.505, 3.361, 19.166], [6.604, 4.171, 23.117], [8.35, 3.046, 22.823], [1.351, 6.836, 24.214], [6.841, 6.818, 17.453], [8.152, 4.065, 18.783], [8.351, 5.574, 22.634], [1.229, 5.46, 20.487], [3.449, 3.398, 17.155], [3.066, 9.76, 20.931], [1.349, 0.327, 22.634], [9.911, 1.354, 20.411], [6.61, 9.422, 23.112], [4.984, 5.866, 17.016], [4.573, 7.657, 20.145], [0.415, 2.942, 16.573], [8.027, 5.426, 17.513], [4.156, 5.133, 14.32], [4.21, 1.91, 15.629], [9.084, 6.345, 18.582], [8.764, 5.053, 16.105], [8.428, 0.167, 20.391], [3.256, 5.715, 15.777], [10.465, 1.922, 13.865], [5.526, 9.857, 13.548], [8.311, 9.124, 19.19], [4.895, 0.76, 14.442], [5.608, 5.424, 15.105], [0.816, 6.009, 13.632], [5.21, 2.313, 19.551], [9.61, 8.55, 12.104], [7.624, 1.246, 19.093], [1.821, 8.452, 12.115], [6.994, 2.532, 17.743], [10.1, 6.088, 12.324], [2.318, 8.484, 16.939], [4.82, 9.929, 18.886], [10.154, 8.468, 17.199], [3.943, 3.422, 14.504], [0.92, 7.741, 16.378], [6.569, 9.13, 14.474], [0.891, 6.204, 17.057]]}, "run_times": ["melt and quench of 2 cells with the learned potential PET-MAD, 64 runs (172 atoms): 3,737 to 7,446 s each on 4 vCPUs (AMD EPYC, Intel Xeon).", "r²SCAN relaxation, 128 runs (172 atoms): 113 to 1,363 s each on 16 vCPUs (AMD EPYC, Intel Xeon).", "HSE06 single point, 4 runs (172 atoms): 660 to 1,230 s each on 16 vCPUs (AMD EPYC, Intel Xeon)."]}